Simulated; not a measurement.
{"formula": "Ni2B", "space_group": "I4/mcm", "property": "Raman spectrum", "method": {"name": "harmonic modes at Γ, from force constants by perturbation theory in r²SCAN", "program": "The DFT code, with our own scripts for the modes and their symmetries", "known_error": "In our tests on 8 metals, half of 23 measured Raman lines were met within 2.1%, but three were 13 to 15% off."}, "notes": ["The lines' areas aren't calculated.", "The k-points can move a metal's low modes far: in our tests a denser mesh raised one by half in one metal, and made a large imaginary one real in another."], "caution": "Some of these results are doubtful; see the notes after them.", "structure": {"cell": {"a": 4.927, "c": 4.215}, "sites": [["Ni", "8h", 0.169, 0.669, 0], ["B", "4a", 0, 0, 0.25]], "relaxed_in": "r²SCAN", "starting_structure": "a measured one from the Crystallography Open Database"}, "values": {"lines_allowed_by_symmetry": 5, "strongest_line_cm-1": null, "strongest_line_percent_of_area": null, "strongest_line_efficiency_1e-9_per_cm_per_sr": null, "total_efficiency_1e-9_per_cm_per_sr": null, "lines": [{"frequency_cm-1": 164, "symmetry": "B1g", "kinetic_energy_and_motion": "Ni 100%"}, {"frequency_cm-1": 286, "symmetry": "A1g", "kinetic_energy_and_motion": "Ni 100%"}, {"frequency_cm-1": 306, "symmetry": "Eg", "kinetic_energy_and_motion": "Ni 96%"}, {"frequency_cm-1": 326, "symmetry": "B2g", "kinetic_energy_and_motion": "Ni 100%"}, {"frequency_cm-1": 497, "symmetry": "Eg", "kinetic_energy_and_motion": "B 96%; stretches Ni–B"}], "optical_modes_by_where_symmetry_allows_them": {"Raman": "A1g + B1g + B2g + 2Eg", "infrared": "A2u + 2Eu", "neither Raman nor infrared": "2A2g + B1u"}}, "ground_state": {"method": "r²SCAN", "program": "dft", "energy_above_hull_meV_per_atom": 0, "magnetic_order": "none"}, "notes_on_the_results": {"notes": ["In r²SCAN the crystal has no gap, so any laser would be in resonance.", "A separate calculation of its harmonic spectrum, by frozen waves, found no imaginary mode at its own wavevectors.", "The remaining notes are on the crystal's structure and ground state.", "Learned potentials relaxed some other structures of this formula and put them higher, and DFT didn't calculate them, so one may still be lower."]}, "run_times": {"this_property": ["r²SCAN DFPT Γ-point phonons with their ground state (6 atoms, 12×12×12 k-mesh): 2.0 min on 16 vCPUs (AMD EPYC)."]}}